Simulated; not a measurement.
{"formula": "RhAs3", "space_group": "Im-3", "property": "relaxed structure and ground state", "method": {"name": "revPBE+D3", "program": "dft", "in_general": "The crystal is relaxed with density functional theory in a plane-wave PAW code, using revPBE+D3, with spin. That is revPBE, a GGA functional, with the D3(BJ) correction for dispersion forces. DFT starts from a learned potential's guess (PET-MAD or PET-OMat) where that lies near the starting structure, and from the starting structure too where the guess goes far. A few collinear magnetic orders are tried wherever a moment survives, and the relaxation keeps the starting symmetry unless such an order lowers it. All this is at 0 K, for perfectly ordered crystals, without zero-point energy, spin–orbit coupling or a Hubbard U."}, "values": {"volume_Å3_per_atom": 18.7, "density_g_per_cm3": 7.27, "formation_energy_eV_per_atom": -0.412, "band_gap_eV": 0.0, "magnetic_order": "none"}, "structure": {"cell": {"a": 8.427}, "sites": [["Rh", "8c", 0.25, 0.25, 0.25], ["As", "24g", 0, 0.1462, 0.3486]], "relaxed_in": "revPBE+D3", "starting_structure": "a measured one from the Crystallography Open Database", "before_relaxation": {"space_group": "Im-3", "cell": {"a": 8.451}, "sites": [["Rh", "8c", 0.25, 0.25, 0.25], ["As", "24g", 0, 0.1459, 0.3483]]}}, "measured": ["Measured at an unlisted temperature: a = 8.451 Å (Acta Chemica Scandinavica A 28, 99, 1974; COD 9015095). The relaxed volume is 0.8% smaller. In the measured cell, the relaxed fractional coordinates put every atom within 0.01 Å of its measured place."], "notes_on_the_results": {"notes": ["Relaxed RhAs₃: space group Im-3, 16 atoms in the primitive cell, 18.70 Å³ per atom, 7.27 g/cm³", "Neighbours: Rh has 6 As at 2.43 Å [RhAs₆ octahedron, angles 84 to 96°]. As has 2 Rh at 2.43 Å and 2 As at 2.46 and 2.55 Å.", "Formation energy: −0.412 eV per atom, from fcc Rh (space group Fm-3m) and grey As (space group R-3m).", "Magnetism: no moments survive from a start with parallel spins.", "Band gap (revPBE+D3): none, or under 0.05 eV, as the valence and conduction bands touch or nearly do. The density of states at the Fermi level, averaged over about 0.1 eV, is under 0.02 per eV per atom."]}, "run_times": {"this_calculation": ["revPBE+D3 single point, 4 runs (16 atoms): from 5 s (3×3×3 k-mesh, spin-polarised) to 8 s (7×7×7 k-mesh) on 4 vCPUs (AMD EPYC), summing to 25 s.", "revPBE+D3 relaxation (16 atoms, 5×5×5 k-mesh, 5 steps): 8 s on 4 vCPUs (AMD EPYC).", "revPBE+D3 single point with band energies, 2 runs (16 atoms, 6×6×6 k-mesh): 9 s (bands at 16 k-points) and 15 s (bands at 59 k-points) on 4 vCPUs (AMD EPYC).", "revPBE+D3 single point with band energies (16 atoms, 6×6×6 k-mesh, bands at 152 k-points): 34 s on 16 vCPUs (Intel Xeon).", "s-dftd3, D3 dispersion energies at several volumes (16 atoms): 2 s on 4 vCPUs (AMD EPYC).", "Together these used 13 vCPU-minutes."]}}